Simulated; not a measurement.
{"what": "Modifying a surface, as before an etch: added HF, on bare Si₀.₅Ge₀.₅(100), with buckled dimers (p(2×2))", "coverage": "8 HF molecules in the cell, which is 6.5 per nm², or 1 for each (1×1) cell of the unreconstructed face", "series": "The coverage changes, through 1, 2, 4, 6 and 8 in the cell.", "method": "Plane-wave PAW DFT in our DFT code, with a smooth cutoff centred on 570 eV, a Γ-centred 3×3 mesh, a dipole correction, and Gaussian smearing of 0.02 eV, extrapolated to zero. Slabs and gases were relaxed in r²SCAN+rVV10. RPBE, rev-vdW-DF2 and HSE06 are single points on the r²SCAN+rVV10 structures and lattice, and of those only rev-vdW-DF2 has dispersion. The cell keeps the untreated lattice, so a modified layer can be strained. Energies have no zero-point, thermal or spin–orbit terms, and none is a barrier. Each slab's energy had a search for lower electronic states, spin-polarised ones included (a lighter one in HSE06). Each gas is the lowest of a few shapes, in each functional's own lowest spin, which needn't be the measured ground state.", "starting_surface": "Ge₂₈H₁₆Si₂₈, over 122.5 Å². The slab was cut from the bulk crystal, with 7 atomic layers and an H-capped back. The lowest 2 layers and their H are held. The alloy is one random arrangement, with each layer half Ge and every dimer Si–Ge, whereas Ge gathers at a real face.", "search": "Basin hopping with short anneals, on the learned potentials PET-MAD-XS and PET-MAD-S (1.6), which have no spin, tried 10,248 structures, with the added atoms on the surface, in its bonds and beneath it. From the lowest, 400 more were tried on another learned potential. The lowest structures at a neighbouring coverage (after a further search) and with other added elements were also tried here, first on a learned potential. The structure shown was missed by this coverage's own search, and made from the lowest with another element in the added one's place. The surface's own atoms could move, but none was added or lost. A structure didn't count if a molecule had come off (but for a hydride that hydrogen bonds hold), if two like added atoms had bonded, if one lay among the held atoms, or if it stood over 6 Å above the starting top. In a rebuilt layer Si and Ge could change places, so its mean, and its step from a plain overlayer, can include that gain. DFT calculated 21 of them and relaxed 13, with PET-MAD-S choosing the optimiser's steps. The lowest in this cell needn't be the real surface's form, nor one that it can reach.", "known_errors": "This kind's check against measurements passed for structures, and missed for energies and levels. In r²SCAN+rVV10, 25 bond lengths of adatoms on metals, Si and Ge were off by a mean 1.3% (0.03 Å), and the commonest site was right in all 30 layers, though for I on Ni(100) the lowest structure was a rebuilt one, and not the measured overlayer. It overbound H, O, Cl and I on metals by a mean 12% of the bond to the free atom (0.41 eV in 14 cases, against a mark of 8%), and by 28% in the four with a halogen. On those 14, rev-vdW-DF2 erred by 12% and RPBE by 5%. They take the lowest calculated coverage, which can be below the measured one. In r²SCAN+rVV10, eight changes of a work function, ionisation energy or electron affinity were off by a mean 38% (0.51 eV, against a mark of 25%), and 11 of 12 measured signs were right. The largest error was 87% (2.6 eV), for O on diamond, where the search found a rebuilt layer that the real surface needn't have. No binding energy was checked on a semiconductor. Against nine measured enthalpies of reactions among main-group gases, the bare electronic energies were off by a mean 2% (0.16 eV) in r²SCAN+rVV10, 8% in RPBE, 5% in rev-vdW-DF2 and 2% in HSE06. Against four of tungsten's fluorides, which also lack spin–orbit coupling, r²SCAN+rVV10 overbound by a mean 7% (0.9 eV). Removal energies haven't been checked against measurements, and aren't etch rates. They can jump by several eV between coverages, with how well the hole heals. Of about 1,600 whose remaining atoms another calculation also reached, a fifth were over 10% lower with the rest in its lowest known form. RPBE's removal energies can be far below the others'. In one test each on Si, TiN and HfO₂, relaxing the slabs in RPBE at its own volume raised them by 1, 5 and 19% (up to 0.65 eV), which closed under a fifth of that difference. A second search, twice as hard and from another seed, ended over 0.05 eV a cell above or below the first in 3 of 78 plain overlayers, and in 33 of 76 rebuilt layers. Those 33 differed by a median 3% of the mean reaction energy (0.04 eV), and four by over 10%. On the same structures and one k-point, VASP differed from our DFT code by a mean 0.7% in both 173 reaction energies (0.01 eV) and 100 removal energies (0.03 eV). Lower structures can still have been missed. A rebuilt layer's shift of levels depends on the structure that its search ended in, which all the methods share. In 76 such layers a second search moved it by a mean 22% (0.24 eV) in r²SCAN+rVV10, and by up to 2 eV, with a change of sign. It moved 78 plain overlayers' shifts by a mean 4%, and seven of those by 0.05 to 0.5 eV.", "lowest_structure_in_r²SCAN+rVV10": "Back bonds broken in the cell: 7. Added atoms that lie beneath a neighbour: 0. Atoms other than H, N, O, S and halogens that lie over 1.2 Å from the starting places that they best match: 1 Ge (up to 4.1 Å) and 2 Si (up to 5.9 Å; 2 lifted by over 1.5 Å, and at most 3.3). Still whole: 0 of the 8 HF. New bonds among the surface's own atoms: 2 Ge–Ge and 1 Ge–Si.", "reaction_energies_eV (negative is downhill)": [{"reaction": "HF(g) → HF(surface, split or whole)", "mean_from_the_starting_surface": {"r²SCAN+rVV10": -2.21, "RPBE": -1.66, "rev-vdW-DF2": -1.91, "HSE06": -2.0}, "methods_on_its_sign": "they agree", "mean_from_6_to_8_in_the_cell": {"r²SCAN+rVV10": -1.6, "RPBE": -1.21, "rev-vdW-DF2": -1.44, "HSE06": -1.38}}], "taking_off_an_atom": {"about": "The energy to take one atom of the surface into the gas, alone or with ligands from within 5 Å. PET-MAD-S ranked up to 12 unlike atoms that have enough within that reach, mostly with only their own and the nearest others, and DFT relaxed what the easiest of those left behind. That had no further search, so each value is an upper bound on its reaction's energy in this cell. A lone atom was taken from a modified site. Bonds and moves are net changes, since a like atom can drop into the hole. Only these products were tried.", "from_this_surface": [{"leaves_as": "SiF₃(g)", "its_unpaired_electrons_in_r²SCAN+rVV10": 1, "energy_eV": {"r²SCAN+rVV10": 3.06, "RPBE": 2.42, "rev-vdW-DF2": 2.93, "HSE06": 2.84}, "methods_on_the_sign": "they agree", "bonds_cut": {"Ge–Si": 1}, "its_ligands": "It had 3 of its 3 ligands already.", "atoms_tried": 7, "largest_move_of_the_rest_Å": 0.09}, {"leaves_as": "GeH(g)", "its_unpaired_electrons_in_r²SCAN+rVV10": 1, "energy_eV": {"r²SCAN+rVV10": 4.38, "RPBE": 3.51, "rev-vdW-DF2": 4.14, "HSE06": 4.05}, "methods_on_the_sign": "they agree", "bonds_cut": {"Ge–Ge": 3, "Ge–Si": 1, "Si–H": 1}, "net_bonds_gained_by_the_rest": {"Ge–Si": 2}, "its_ligands": "It had none of its 1 ligand, and took 1 from other atoms.", "atoms_tried": 8, "largest_move_of_the_rest_Å": 2.57}, {"leaves_as": "SiF₄(g)", "its_unpaired_electrons_in_r²SCAN+rVV10": 0, "energy_eV": {"r²SCAN+rVV10": 2.27, "RPBE": 1.48, "rev-vdW-DF2": 1.92, "HSE06": 2.0}, "methods_on_the_sign": "they agree", "bonds_cut": {"Si–F": 1, "Ge–Si": 1}, "its_ligands": "It had 3 of its 4 ligands, and took 1 from other atoms.", "atoms_tried": 6, "largest_move_of_the_rest_Å": 0.75, "with_the_rest_in_its_lowest_known_form": {"about": "Another calculation reached a lower structure of the remaining atoms, by taking SiF₄ off the surface with added HF (8 in the cell), in another structure of that surface. Getting there from this one may take several hops, which weren't calculated.", "energy_eV": {"r²SCAN+rVV10": 2.13, "RPBE": 1.51, "rev-vdW-DF2": 1.85, "HSE06": 1.87}}}, {"leaves_as": "GeF₄(g)", "its_unpaired_electrons_in_r²SCAN+rVV10": 0, "energy_eV": {"r²SCAN+rVV10": 6.93, "RPBE": 5.91, "rev-vdW-DF2": 6.73, "HSE06": 6.58}, "methods_on_the_sign": "they agree", "bonds_cut": {"Ge–Ge": 1, "Ge–Si": 3, "Si–F": 4}, "net_bonds_gained_by_the_rest": {"Ge–Si": 1, "Si–Si": 2}, "its_ligands": "It had none of its 4 ligands, and took 4 from other atoms.", "atoms_tried": 3, "largest_move_of_the_rest_Å": 2.41}], "from_the_starting_surface": [{"leaves_as": "Si(g)", "its_unpaired_electrons_in_r²SCAN+rVV10": 2, "energy_eV": {"r²SCAN+rVV10": 5.72, "RPBE": 4.77, "rev-vdW-DF2": 5.21, "HSE06": 5.53}, "methods_on_the_sign": "they agree", "bonds_cut": {"Ge–Si": 3}, "atoms_tried": 8, "largest_move_of_the_rest_Å": 0.72}, {"leaves_as": "Ge(g)", "its_unpaired_electrons_in_r²SCAN+rVV10": 2, "energy_eV": {"r²SCAN+rVV10": 5.24, "RPBE": 4.19, "rev-vdW-DF2": 4.74, "HSE06": 4.98}, "methods_on_the_sign": "they agree", "bonds_cut": {"Ge–Ge": 3, "Ge–Si": 1}, "net_bonds_gained_by_the_rest": {"Ge–Si": 1}, "atoms_tried": 8, "largest_move_of_the_rest_Å": 2.6}]}, "the_modified_layer": {"about": "All in r²SCAN+rVV10, as means over each group. For the surface's own atoms, two numbers are the values before and after the modification. Bonds are judged by distance. A back bond joins two of the starting surface's atoms, other than H and terminal groups, and counts as broken once it's 25% longer or another atom has gone into it. ICOHP (more negative for a stronger covalent bond, and not a bond energy) and the bond order ICOBI come from our DFT code's own, still provisional projection, and compare only between bonds of the same elements. Bader's charges are left out where their basins are in doubt. Löwdin's depend on the projection, and show only trends.", "added_atoms": [{"atoms": "8 F, bonded to 1 Si", "height_over_those_Å": 0.61, "Bader_charge_e": -0.87, "Löwdin_charge_e": -0.47, "F–Si": {"length_Å": 1.584, "ICOHP_eV": -8.62, "ICOBI": 0.68}}, {"atoms": "5 H, bonded to 1 Si", "height_over_those_Å": 0.91, "Bader_charge_e": -0.66, "Löwdin_charge_e": -0.05, "H–Si": {"length_Å": 1.486, "ICOHP_eV": -6.13, "ICOBI": 0.94}}, {"atoms": "3 H, bonded to 1 Ge", "height_over_those_Å": 1.25, "Bader_charge_e": -0.28, "Löwdin_charge_e": 0.0, "H–Ge": {"length_Å": 1.533, "ICOHP_eV": -6.1, "ICOBI": 0.93}}], "lowest_and_highest_added_atom_over_the_starting_top_Å": [-2.24, 2.9], "mean_distance_to_the_nearest_like_added_atom_Å": {"H": 2.79, "F": 2.54}, "the_surface's_atoms": [{"atoms": "3 Ge, bonded to 1 H of the added atoms", "rise_Å": -0.25, "Bader_charge_e": [-0.01, 0.31], "change_of_Löwdin_charge_e": 0.19, "back_bonds_an_atom": {"before": 3.3, "kept": 2.3, "broken": 1.0, "new": {"Ge": 0.7}}, "kept_back_bonds": {"to": "Ge, Si", "length_Å": [2.505, 2.438], "ICOHP_eV": [-4.64, -5.23], "ICOBI": [0.852, 0.914]}}, {"atoms": "1 Si, bonded to 2 F of the added atoms", "rise_Å": 0.53, "Bader_charge_e": [-0.15, 1.59], "change_of_Löwdin_charge_e": 1.0, "back_bonds_an_atom": {"before": 3.0, "kept": 2.0, "broken": 1.0}, "kept_back_bonds": {"to": "Si", "length_Å": [2.327, 2.351], "ICOHP_eV": [-5.86, -5.84], "ICOBI": [0.984, 0.872]}}, {"atoms": "2 lifted Si, bonded to 3 F of the added atoms", "rise_Å": 2.92, "Bader_charge_e": [0.15, 2.58], "change_of_Löwdin_charge_e": 1.58, "back_bonds_an_atom": {"before": 3.5, "kept": 0.5, "broken": 3.0, "new": {"Ge": 0.5}}, "kept_back_bonds": {"to": "Ge", "length_Å": [2.443, 2.343], "ICOHP_eV": [-5.12, -6.3], "ICOBI": [0.996, 0.871]}}, {"atoms": "3 Si, bonded to 1 H of the added atoms", "rise_Å": 0.15, "Bader_charge_e": [0.1, 0.86], "change_of_Löwdin_charge_e": 0.04, "back_bonds_an_atom": {"before": 3.7, "kept": 3.0, "broken": 0.7}, "kept_back_bonds": {"to": "Ge, Si", "length_Å": [2.386, 2.377], "ICOHP_eV": [-5.41, -5.48], "ICOBI": [0.917, 0.925]}}, {"atoms": "1 Si, bonded to 2 H of the added atoms", "rise_Å": 0.89, "Bader_charge_e": [0.02, 1.65], "change_of_Löwdin_charge_e": 0.09, "back_bonds_an_atom": {"before": 3.0, "kept": 2.0, "broken": 1.0}, "kept_back_bonds": {"to": "Ge", "length_Å": [2.407, 2.423], "ICOHP_eV": [-5.45, -5.27], "ICOBI": [0.987, 0.92]}}], "broken_back_bonds_in_the_cell": 7}, "levels_eV": {"about": "The edges are the highest filled and lowest empty levels on the mesh, from the vacuum over the top face. The whole slab's are often states of its untreated back, so the upper half's take only levels with a third or more of their weight above about the starting slab's middle, and can jump by 1 eV or more as a level crosses that share. They are a thin slab's, which may be surface states, and aren't the bulk's ionisation energy or electron affinity.", "edges": {"r²SCAN+rVV10": {"before": {"whole_slab": [-5.28, -4.82], "upper_half": [-5.28, -4.82]}, "after": {"whole_slab": [-5.95, -4.34], "upper_half": [-5.95, -4.34]}}, "HSE06": {"before": {"whole_slab": [-5.42, -4.61], "upper_half": [-5.42, -4.61]}, "after": {"whole_slab": [-6.22, -4.21], "upper_half": [-6.22, -4.21]}}}, "rise_of_the_vacuum_level_over_the_held_atoms'_potential": {"r²SCAN+rVV10": 0.53, "RPBE": 0.62, "rev-vdW-DF2": 0.64, "HSE06": 0.65}}, "other_structures": {"others_that_r²SCAN+rVV10_relaxed_to_within_0.01_to_0.2_eV_a_cell": 0, "some_with_other_sites_or_bonds (which needn't be the next lowest)": [{"r²SCAN+rVV10_energy_above_this_one_eV_a_cell": 0.49, "added_atoms": "8 F bonded to 1 Si; 5 H bonded to 1 Ge; 3 H bonded to 1 Si. Broken bonds of the surface's own: 11. New ones: 7."}]}, "structure": {"about": "Relaxed in r²SCAN+rVV10, in Cartesian Å, and without its 40 deepest atoms.", "cell": [[11.067, 0.0, 0.0], [0.0, 11.067, 0.0], [0.0, 0.0, 29.0]], "added": ["F 3.11 2.85 14.44", "F 7.60 7.33 14.15", "F 9.24 9.27 13.98", "F 0.82 3.01 13.34", "F 6.88 9.52 13.07", "F 2.50 4.88 13.04", "H 5.51 1.04 12.91", "H 10.88 5.66 12.65", "H 8.17 2.96 12.62", "H 5.71 5.50 12.48", "F 0.96 10.24 12.14", "F 10.14 0.90 12.05", "H 4.54 10.42 11.45", "H 2.28 7.87 10.77", "H 4.88 8.99 9.55", "H 3.52 10.30 9.30"], "others": ["Si 8.09 8.50 13.22", "Si 2.36 3.30 13.13", "Si 5.01 0.76 11.54", "Ge 10.57 6.04 11.19", "Ge 7.77 3.29 11.17", "Ge 3.19 2.31 11.16", "Si 0.03 11.06 11.14", "Si 6.08 5.06 11.11", "Ge 8.80 7.78 11.11", "Ge 6.75 1.41 9.98", "Ge 1.35 6.98 9.92", "Ge 4.24 4.11 9.90", "Si 9.73 9.62 9.89", "Ge 9.63 4.21 9.88", "Si 1.40 1.39 9.83", "Si 7.05 6.76 9.82", "Ge 8.27 11.05 8.63", "Si 5.65 8.18 8.58", "Ge 2.72 5.49 8.57", "Si 0.02 2.81 8.55", "Ge 0.04 8.37 8.41", "Si 2.67 0.06 8.40", "Ge 5.54 2.76 8.37", "Si 8.34 5.50 8.35", "Si 9.68 1.40 7.25", "Ge 4.16 6.90 7.20", "Ge 6.90 9.65 7.14", "Si 1.36 4.13 7.10", "Si 6.94 4.15 7.06", "Si 1.40 9.72 7.05", "Ge 9.70 6.92 7.03", "Ge 4.10 1.38 7.01"]}, "beyond_DFT": {"method": "The RPA is exact exchange and the random-phase approximation's correlation on PBEsol's orbitals, in our DFT code, as single points without spin on the r²SCAN+rVV10 structures, and rSE adds renormalised single excitations. The slabs have one shifted k-point, or 2×2 where that needed a large correction, and 10 Å or more of vacuum, and the response a cutoff of 200 eV, with our DFT code's own corrections for the mesh and that cutoff. A 2×2 mesh moved three such energies by at most 2%, and six with large corrections by 1 to 22% (about 0.02 eV at most). 400 eV moved three on Si(100) by about 1%. These values haven't been checked against measurements.", "k_mesh": "1×1", "reaction": "HF(g) → HF(surface, split or whole)", "mean_from_the_starting_surface_eV": {"RPA": -2.04, "RPA+rSE": -2.24}}, "run_times": ["r²SCAN+rVV10 relaxation of the starting surface in our DFT code, with other functionals' single points (72 atoms): 2,432 s on 16 vCPUs (Intel Xeon).", "r²SCAN+rVV10 relaxations of a gas in our DFT code, with other functionals' single points, 7 runs (1 to 5 atoms): 69 to 1,851 s each on 8 vCPUs (AMD EPYC).", "relaxations with the treatment undone, on the learned potential PET-MAD-S (1.6): 25 s on 16 vCPUs (Intel Xeon 6975P-C).", "r²SCAN+rVV10 relaxations of the surfaces that products leave behind, in our DFT code, with other functionals' single points (71 atoms): 6,464 s on 16 vCPUs (AMD EPYC).", "HSE06 single points in our DFT code, from r²SCAN+rVV10's states (71 atoms): 4,249 s on 32 vCPUs (AMD EPYC 9755).", "basin hopping on the learned potentials PET-MAD-XS and PET-MAD-S (1.6), 3 runs (88 atoms): 2,040 to 2,243 s each on 16 vCPUs (AMD EPYC, Intel Xeon).", "random changes to structures, with no calculation, 2 runs: 6 s each on 4 vCPUs (Intel Xeon).", "relaxations with a learned potential, and not DFT, 4 runs (88 atoms): 1 to 26 s each on one shared H100.", "r²SCAN+rVV10 relaxations of a coverage's candidates in our DFT code, with other functionals' single points, 2 runs (88 atoms): 640 to 3,559 s each on 16 vCPUs (AMD EPYC, Intel Xeon 6975P-C).", "r²SCAN+rVV10 relaxations of the surfaces that products leave behind, in our DFT code, with other functionals' single points, 2 runs (86 atoms): 2,077 to 6,160 s each on 32 vCPUs (AMD EPYC 9755, Intel Xeon 6975P-C).", "HSE06 single points in our DFT code, from r²SCAN+rVV10's states, 2 runs (86 to 88 atoms): 50 to 154 s each on one H100.", "the RPA on PBEsol's orbitals, in our DFT code, 2 runs (72 to 88 atoms): 62 to 69 s each on one H100.", "the RPA on PBEsol's orbitals, in our DFT code (2 atoms): 10 s on one H200."]}